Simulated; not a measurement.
{"conductor": "RhAl (CsCl type)", "grain_boundary": "asymmetric 52.2° boundary (3 -4 0)/(2 -11 10) (Σ75)", "guest": "Al in place of Rh", "series": ["Al in place of Rh at the asymmetric 52.2° boundary (3 -4 0)/(2 -11 10) (Σ75) of RhAl (CsCl type)", "1.5 guests per nm² at the asymmetric 52.2° boundary (3 -4 0)/(2 -11 10) (Σ75) of RhAl (CsCl type)"], "method_of_the_energies": "Plane-wave PAW DFT in our DFT code, at 0 K, without vibrations or spin–orbit coupling. The periodic cell has 322 atoms, and two boundaries about 16 Å apart, which an inversion makes alike. r²SCAN relaxed its atoms (to 0.015 eV/Å, on a coarser mesh, and without the program's test for saddles) and its third vector. The energies are single points on a mesh of 16 k-points in the whole zone, in a single layer along the normal, with a Gaussian smearing of 0.15 eV extrapolated to none, and with the search for lower electronic states on. Those in PBEsol and RPBE are on r²SCAN's structures, scaled evenly to each method's own bulk volume. The plane waves fade out smoothly around 450 eV in r²SCAN, 450 eV in PBEsol and 450 eV in RPBE. The segregation energy is the mean cost of moving a guest to the boundary from the perfect crystal, so a negative one favours the boundary. In the perfect crystal the guest is the same antisite, which needn't be the way in which the crystal takes up that excess. That cell is fixed, and has 144 sites and 70 k-points. Any of the host's formula units that are gained or lost count at the bulk's energy. The clean boundary has the same cutoffs and k-points.", "method_of_the_resistance": "Landauer transmission at zero bias between two semi-infinite perfect crystals, from plane-wave PAW DFT in our DFT code, in r²SCAN, PBEsol and LAK (the meta-GGA of Lebeda, Aschebrock and Kümmel), all on one structure. The junction's potential comes from a slab of 464 atoms, with about 15 Å or more of each crystal, k-points that span 38 Å or more, a Gaussian smearing of 0.1 eV and no search for lower electronic states. Each crystal's potential comes from a bulk run of its own. The plane waves fade out smoothly around 450 eV in r²SCAN, 360 eV in PBEsol and 570 eV in LAK. The conductance per area, G, is averaged over the electrons' energies at 300 K, with the atoms at rest, and is summed over 50 inequivalent k-points in r²SCAN, on a fixed mesh of 12×8. With G₁ and G₂ the perfect crystals' ballistic conductances, the specific resistance is 1/G − (1/G₁ + 1/G₂)/2, a formula that takes the arriving electrons' directions to be randomised. 1 fΩ m² is 10⁻¹⁵ Ω m². The junction is one boundary of the periodic cell, cut midway to the next on each side, and not relaxed again. The program's second, refined self-consistent run was left out.", "structure_found_by": "The clean boundary is the lowest that r²SCAN relaxed after a search on learned potentials. Each of its repeats was given 2 guests. 4 independent searches, and one more from their best, made 13,364 trials on the learned NEP89 and PET-MAD-XS, many with annealing, that varied the guests' places and the host's atoms. The learned PET-MAD ranked the best, and another learned potential annealed the lowest again. r²SCAN relaxed 19 candidates, and this is the lowest that ended soundly, as the relaxation's mesh ranked them. No larger repeat was tried, and the search kept the boundary to a layer about 10 Å thick. The host could rebuild, so the added resistance includes any change of the host's own form, and the segregation energy any gain that the clean boundary's search had missed. A guest here is one more Al atom and one Rh atom fewer, on no fixed site.", "tests": "For three lone O and C atoms at such boundaries in Ru and Cu, finer meshes at the boundary changed the segregation energy by at most 0.025 eV (2.5%). A finer sum over k-points, with 15 Å of each crystal in place of 11, changed the added resistance by at most 3% of itself. Thicker grains weren't tested with a guest. Without one, grains about 1.7 times as thick changed the resistance by 7% in MoSi2, by 4% in Cu and by under 2% in seven other conductors. On 15 ordered grain boundaries in 11 conductors, 25 Å of each crystal in the slab changed the resistance by at most 0.5%. As a second code, SIESTA with TBtrans repeated 21 of our smaller general boundaries and faults in PBEsol, on the same structures and by the same formula. Of those, 9 had guests, and all were drawn at random. Our DFT code's whole resistance differed from SIESTA's by a median 0.9%, and by at most 19%.", "lab_check": "We found no usable measurement of what a known amount of an impurity adds to a boundary's resistance. On elemental metals' clean boundaries this method missed its lab check, as in earlier studies, since real polycrystals resisted up to several times as much. These energies haven't been compared with measurements.", "geometry": {"chosen": "At random, from the boundaries with unlike planes on the two sides that fit a small periodic cell, are turned by over 15° and lie over 10° from a symmetric one, leaving out those near Σ3 to Σ11. It stands for a general boundary, but isn't a draw from a real film's.", "lower grain": {"plane": "(3 -4 0)", "along_x": "[0 0 -1]"}, "upper grain": {"plane": "(2 -11 10)", "along_x": "[-1 -2 -2]"}, "disorientation_deg": 52.2, "that_smallest_equivalent_rotation's_axis_from_the_boundary's_normal_deg": 90, "sigma": 75, "largest_strain_of_either_grain_in_the_plane_percent": 0.0, "r²SCAN_lattice_constants_A": [2.979, 2.979, 2.979]}, "doubts": ["The added resistance includes any change of the host's own form, which wasn't told apart from the guests' effect.", "Some of these results are doubtful; see the notes after them."], "guests_per_nm2": 1.5, "Al_atoms_beyond_the_formula's_per_nm2": 3.0, "segregation_energy_eV": {"r²SCAN": -2.7, "PBEsol": -2.62, "RPBE": -2.46}, "resistance": {"r²SCAN": {"specific_resistance_fOhm_m2": 4.12, "conductance_per_fOhm_m2": 0.1537, "perfect_crystal's_ballistic_conductance_per_fOhm_m2": {"lower grain": 0.419, "upper grain": 0.417}, "percent_of_channels_reflected": {"lower grain": 63.3, "upper grain": 63.2}, "percent_that_must_reflect_for_want_of_a_channel_at_the_same_wavevector_of_this_cell": {"lower grain": 7.0, "upper grain": 7.0}, "change_in_the_resistance_on_every_other_k_point_percent": 2.7}, "PBEsol": {"specific_resistance_fOhm_m2": 4.0, "conductance_per_fOhm_m2": 0.1579, "perfect_crystal's_ballistic_conductance_per_fOhm_m2": {"lower grain": 0.429, "upper grain": 0.427}, "percent_of_channels_reflected": {"lower grain": 63.2, "upper grain": 63.0}, "percent_that_must_reflect_for_want_of_a_channel_at_the_same_wavevector_of_this_cell": {"lower grain": 7.0, "upper grain": 6.0}, "change_in_the_resistance_on_every_other_k_point_percent": 3.4}, "LAK": {"specific_resistance_fOhm_m2": 4.34, "conductance_per_fOhm_m2": 0.1469, "perfect_crystal's_ballistic_conductance_per_fOhm_m2": {"lower grain": 0.407, "upper grain": 0.403}, "percent_of_channels_reflected": {"lower grain": 63.9, "upper grain": 63.6}, "percent_that_must_reflect_for_want_of_a_channel_at_the_same_wavevector_of_this_cell": {"lower grain": 8.0, "upper grain": 7.0}, "change_in_the_resistance_on_every_other_k_point_percent": 1.7}}, "its_range_across_methods_as_percent_of_their_mean": 8.3, "resistivity_that_one_such_boundary_across_a_line_every_10_nm_would_add_uOhm_cm": {"r²SCAN": 41.2, "PBEsol": 40.0, "LAK": 43.4}, "the_clean_boundary": {"r²SCAN_energy_J_m2": 1.72, "specific_resistance_fOhm_m2": {"r²SCAN": 5.48, "PBEsol": 5.24, "LAK": 5.91}}, "added_resistance": {"fOhm_m2": {"r²SCAN": -1.36, "PBEsol": -1.25, "LAK": -1.57}, "as_percent_of_the_clean": {"r²SCAN": -24.8, "PBEsol": -23.8, "LAK": -26.6}, "agreement": "Every method has the resistance fall.", "fOhm_m2_on_every_other_k_point": {"r²SCAN": -0.99, "PBEsol": -0.92, "LAK": -1.18}}, "the_boundary": {"about": "In r²SCAN, against the perfect crystal with as many atoms, so that the excess volume and the changes in pairs include the change of composition. An atom is disturbed if its dozen or so nearest neighbours lie, as a root mean square, over 0.26 Å from their places on either side, where one of the wrong element counts as missing. A guest's neighbours reach to 1.25 times its shortest bond to another element, allowing for the atoms' sizes.", "the_guest_in_the_bulk": {"sort": "in an atom's place", "neighbours_A": [["Al", 2.64], ["Al", 2.65], ["Al", 2.65], ["Al", 2.65], ["Al", 2.65], ["Al", 2.65], ["Al", 2.65], ["Al", 2.65], ["Rh", 2.93], ["Rh", 2.93], ["Rh", 2.93], ["Rh", 2.93], ["Rh", 2.93], ["Rh", 2.93]], "Voronoi_volume_A3": 13.8}, "host's_atoms_gained_by_each_repeat": 2, "with_the_guests": {"repeat's_area_A2": 133.1, "excess_volume_A3_per_A2": 0.51, "disturbed_atoms_per_nm2": 41.3, "thickness_of_their_layer_A": 7.1, "change_in_pairs_within_2.78_A_per_nm2": {"Al–Al": 9.0, "Al–Rh": -33.1, "Rh–Rh": 0.0}, "shortest_distances_A": {"Al–Al": {"here": 2.46, "in_the_bulk": 2.98}, "Al–Rh": {"here": 2.34, "in_the_bulk": 2.58}, "Rh–Rh": {"here": 2.8, "in_the_bulk": 2.98}}, "roomiest_hole's_distance_to_its_atoms_A": {"here": 2.3, "in_the_bulk": 1.67}}, "clean": {"repeat's_area_A2": 133.1, "excess_volume_A3_per_A2": 0.48, "disturbed_atoms_per_nm2": 36.1, "thickness_of_their_layer_A": 5.2, "change_in_pairs_within_2.78_A_per_nm2": {"Al–Al": 6.0, "Al–Rh": -31.6, "Rh–Rh": 3.8}, "shortest_distances_A": {"Al–Al": {"here": 2.55, "in_the_bulk": 2.98}, "Al–Rh": {"here": 2.31, "in_the_bulk": 2.58}, "Rh–Rh": {"here": 2.64, "in_the_bulk": 2.98}}, "roomiest_hole's_distance_to_its_atoms_A": {"here": 2.23, "in_the_bulk": 1.67}}}, "structure": {"repeat_in_the_plane_A": [[8.9356, 0.0, 0.0], [-2.9785, 14.8927, 0.0]], "lower_crystal": {"fills_the_heights_below_A": -0.149, "vectors_A": [[-2.9785, 0.0, 0.0], [0.0, -14.8927, 0.0], [0.0, -4.17, 0.5957]], "atoms_A": [["Rh", 8.936, -14.893, 0.0], ["Al", 7.446, -12.808, -0.298]]}, "atoms_between_A": [["Rh", 2.977, 0.001, -0.002], ["Rh", 0.0, 0.0, 0.0], ["Rh", 5.958, -0.001, 0.002], ["Al", 4.463, 12.803, 0.295], ["Al", 1.485, 12.804, 0.296], ["Al", -1.492, 12.805, 0.298], ["Rh", 5.951, 10.717, 0.58], ["Rh", -0.006, 10.717, 0.582], ["Rh", 2.973, 10.712, 0.588], ["Al", 1.486, 8.631, 0.881], ["Al", -1.494, 8.63, 0.885], ["Al", 4.463, 8.627, 0.885], ["Rh", 0.002, 6.56, 1.195], ["Rh", 2.979, 6.554, 1.201], ["Rh", 5.958, 6.547, 1.202], ["Al", 1.494, 4.477, 1.508], ["Al", 7.451, 4.477, 1.51], ["Al", 4.472, 4.476, 1.514], ["Rh", 2.983, 2.391, 1.775], ["Rh", 5.966, 2.386, 1.78], ["Rh", 0.002, 2.378, 1.784], ["Al", 4.47, 0.296, 2.085], ["Al", 7.453, 0.292, 2.086], ["Al", 1.487, 0.293, 2.087], ["Rh", -0.006, 13.103, 2.361], ["Rh", 2.977, 13.102, 2.365], ["Rh", 5.949, 13.099, 2.37], ["Al", 1.475, 11.016, 2.667], ["Al", -1.501, 11.011, 2.67], ["Al", 4.457, 11.007, 2.671], ["Rh", 5.944, 8.912, 2.953], ["Rh", -0.005, 8.927, 2.961], ["Rh", 2.966, 8.919, 2.967], ["Al", 1.488, 6.838, 3.321], ["Al", 7.456, 6.841, 3.323], ["Al", 4.457, 6.841, 3.33], ["Rh", 0.007, 4.773, 3.572], ["Rh", 2.981, 4.771, 3.586], ["Rh", 5.966, 4.77, 3.587], ["Al", 4.487, 2.68, 3.855], ["Al", 1.484, 2.678, 3.856], ["Al", 7.461, 2.687, 3.873], ["Rh", 2.977, 0.585, 4.129], ["Rh", 5.982, 0.59, 4.143], ["Rh", 0.003, 0.585, 4.174], ["Al", 1.491, 13.395, 4.464], ["Al", -1.518, 13.391, 4.474], ["Al", 4.474, 13.385, 4.481], ["Rh", -0.02, 11.321, 4.718], ["Rh", 2.953, 11.306, 4.721], ["Rh", 5.932, 11.278, 4.722], ["Al", -1.505, 9.203, 5.022], ["Al", 1.466, 9.21, 5.046], ["Al", 4.433, 9.205, 5.058], ["Rh", 5.959, 7.14, 5.376], ["Rh", 0.003, 7.124, 5.391], ["Rh", 2.965, 7.135, 5.41], ["Al", 4.474, 5.073, 5.721], ["Al", 7.494, 5.077, 5.762], ["Al", 1.479, 5.084, 5.766], ["Rh", 2.984, 2.949, 5.862], ["Rh", 5.995, 2.984, 5.916], ["Rh", 0.022, 2.976, 5.923], ["Al", 4.504, 0.862, 6.166], ["Al", 1.438, 0.849, 6.323], ["Al", 7.531, 0.877, 6.346], ["Rh", -0.021, 13.664, 6.505], ["Rh", 2.985, 13.669, 6.512], ["Rh", 5.936, 13.675, 6.547], ["Al", -1.513, 11.622, 6.825], ["Al", 4.373, 11.606, 6.829], ["Al", 1.427, 11.63, 6.871], ["Rh", -0.048, 9.494, 7.052], ["Rh", 5.932, 9.501, 7.067], ["Rh", 2.89, 9.491, 7.107], ["Al", -1.427, 7.42, 7.562], ["Al", 4.441, 7.397, 7.57], ["Rh", 5.971, 5.363, 7.772], ["Rh", 2.999, 5.301, 7.786], ["Al", 4.457, 3.234, 7.902], ["Al", 1.553, 3.151, 7.924], ["Rh", 0.07, 5.32, 7.97], ["Al", 7.478, 3.238, 8.056], ["Al", 1.54, 7.438, 8.088], ["Rh", 3.053, 1.046, 8.169], ["Rh", 5.961, 1.129, 8.203], ["Al", 1.514, 13.976, 8.572], ["Al", -1.347, 13.709, 8.723], ["Rh", 5.768, 11.99, 8.856], ["Al", 4.398, 9.826, 8.976], ["Rh", 2.839, 11.967, 9.015], ["Al", -1.544, 10.142, 9.02], ["Al", 4.455, 14.185, 9.056], ["Al", 1.236, 10.027, 9.068], ["Rh", 6.05, 7.701, 9.558], ["Al", 1.493, 1.197, 9.909], ["Rh", 8.073, 1.767, 10.009], ["Rh", 3.072, 3.275, 10.03], ["Al", 4.629, 5.388, 10.042], ["Al", 5.602, 2.504, 10.139], ["Al", 0.56, 3.927, 10.225], ["Rh", 7.09, 4.619, 10.284], ["Al", -0.385, 6.659, 10.315], ["Rh", 2.111, 5.948, 10.445], ["Al", 3.717, 7.913, 10.806], ["Rh", 1.223, 8.551, 10.991], ["Rh", 0.241, 11.268, 11.122], ["Rh", 5.288, 10.059, 11.151], ["Al", -2.171, 12.144, 11.18], ["Al", 2.779, 10.656, 11.192], ["Al", -1.262, 9.07, 11.216], ["Al", 1.768, 13.386, 11.368], ["Rh", 4.248, 12.795, 11.394], ["Rh", -0.704, 14.198, 11.481], ["Al", 5.682, 14.85, 11.649], ["Rh", 6.12, 0.664, 11.796], ["Al", 3.672, 1.422, 11.81], ["Rh", 1.183, 2.135, 12.097], ["Al", 7.608, 2.854, 12.148], ["Rh", 5.137, 3.551, 12.264], ["Al", 2.655, 4.246, 12.306], ["Al", 6.633, 5.663, 12.476], ["Rh", 0.167, 4.915, 12.502], ["Rh", 4.182, 6.257, 12.678], ["Al", 1.728, 6.923, 12.778], ["Al", 5.703, 8.302, 12.927], ["Rh", -0.744, 7.591, 13.014], ["Rh", 3.255, 9.026, 13.103], ["Al", 0.751, 9.725, 13.139], ["Rh", -1.715, 10.431, 13.278], ["Al", 4.722, 11.139, 13.318], ["Al", -0.245, 12.501, 13.396], ["Rh", 2.222, 11.799, 13.42], ["Rh", 6.207, 13.199, 13.57], ["Al", 3.713, 13.884, 13.628], ["Rh", 1.217, 14.577, 13.741], ["Al", 1.735, 0.37, 13.826], ["Rh", 8.178, 1.092, 13.989], ["Al", 5.68, 1.776, 14.031], ["Rh", 3.194, 2.488, 14.192], ["Al", 0.702, 3.202, 14.336], ["Rh", 7.157, 3.884, 14.437], ["Al", 4.674, 4.584, 14.536], ["Rh", 2.189, 5.254, 14.674], ["Al", -0.27, 5.938, 14.812], ["Rh", 6.175, 6.645, 14.865], ["Al", 3.712, 7.338, 14.957], ["Rh", 1.263, 8.04, 15.09], ["Al", -1.243, 8.737, 15.164], ["Rh", 5.214, 9.429, 15.249], ["Al", 2.726, 10.124, 15.334], ["Rh", 0.243, 10.818, 15.416], ["Al", -2.243, 11.518, 15.498], ["Rh", 4.205, 12.208, 15.583], ["Al", 1.715, 12.906, 15.659], ["Rh", -0.768, 13.594, 15.736], ["Al", 5.698, 14.291, 15.848], ["Rh", 6.192, 0.091, 15.935], ["Al", 3.71, 0.781, 16.026], ["Rh", 1.236, 1.482, 16.165], ["Al", 7.686, 2.176, 16.264], ["Rh", 5.202, 2.876, 16.355], ["Al", 2.717, 3.569, 16.499]], "upper_crystal": {"fills_the_heights_above_A": 16.549, "vectors_A": [[-8.9356, 0.0, 0.0], [2.9785, -14.8927, 0.0], [3.9714, 1.39, 0.1986]], "atoms_A": [["Rh", 5.199, 2.874, 16.4], ["Al", 2.717, 3.569, 16.499]]}}, "notes_on_the_results": {"doubts": ["Fewer than two of the independent searches ended on a form that r²SCAN puts within 0.03 J/m² of this one, so a lower one may well exist.", "In r²SCAN: a crystal's potential in the slab strays from its bulk's by over 0.15 eV somewhere, so the slab may be too short."]}, "run_times": ["search for the boundary's low forms, on the learned potentials NEP89, PET-MAD-XS and PET-MAD, 5 runs: 7,578 to 7,671 s each on 32 vCPUs (AMD EPYC, Intel Xeon).", "anneals by molecular dynamics, and relaxations with a learned potential, and not DFT, 2 runs (318 to 322 atoms): 713 to 750 s each on one shared H100.", "r²SCAN relaxation of a form of the boundary, in our DFT code, 19 runs (318 to 322 atoms): 14 to 36 s each on one H100.", "r²SCAN relaxation of the guest in the perfect crystal, in our DFT code (144 atoms): 103 s on 16 vCPUs (AMD EPYC 9R45).", "r²SCAN single point of the perfect supercell, in our DFT code (144 atoms): 33 s on 16 vCPUs (AMD EPYC).", "r²SCAN single point of the guest in the perfect crystal, in our DFT code (144 atoms): 57 s on one H100.", "r²SCAN single point of the perfect supercell, in our DFT code (144 atoms): 93 s on one H100.", "PBEsol relaxation of the bulk, in our DFT code (2 atoms): 8 s on one H200.", "PBEsol single point of the guest in the perfect crystal, in our DFT code (144 atoms): 35 s on one H100.", "PBEsol single point of the perfect supercell, in our DFT code (144 atoms): 68 s on one H100.", "RPBE relaxation of the bulk, in our DFT code (2 atoms): 7 s on one H200.", "RPBE single point of the guest in the perfect crystal, in our DFT code (144 atoms): 37 s on one H100.", "RPBE single point of the perfect supercell, in our DFT code (144 atoms): 25 s on one H100.", "r²SCAN single point of the bicrystal with its guests, in our DFT code (322 atoms): 110 s on one H100.", "r²SCAN single points of the grains' perfect crystals, in our DFT code (2 atoms): 11 s on one H200.", "PBEsol single point of the bicrystal with its guests, in our DFT code (322 atoms): 63 s on one H100.", "PBEsol single points of the grains' perfect crystals, in our DFT code (2 atoms): 16 s on one H200.", "RPBE single point of the bicrystal with its guests, in our DFT code (322 atoms): 69 s on one H100.", "RPBE single points of the grains' perfect crystals, in our DFT code (2 atoms): 16 s on one H200.", "r²SCAN single point of the bicrystal, in our DFT code (318 atoms): 99 s on one H200.", "PBEsol single point of the bicrystal, in our DFT code (318 atoms): 61 s on one H200.", "RPBE single point of the bicrystal, in our DFT code (318 atoms): 66 s on one H100.", "r²SCAN transmission in our DFT code, 2 runs (462 to 464 atoms): 358 to 381 s each on one H100.", "PBEsol transmission in our DFT code, 2 runs (462 to 464 atoms): 302 to 304 s each on one H100.", "LAK transmission in our DFT code, 2 runs (462 to 464 atoms): 834 to 919 s each on one H100."]}